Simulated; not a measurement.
{"formula": "NaCuThS3", "space_group": "Cmcm", "property": "elastic stiffness", "method": {"name": "r²SCAN, from the stresses under strains of about 1% with the atoms relaxed, at 0 K", "program": "dft", "known_error": "In our tests of r²SCAN on semiconductors and insulators without moments, the bulk modulus was typically 6% from the measured one (167 crystals), and the shear modulus 4%, mostly too high (57)."}, "notes": ["The constants are the independent ones, in Voigt's notation, with x along a and y in the plane of a and b.", "The first three moduli are a polycrystal's, as Hill's means of Reuss's and Voigt's bounds, and they give the sound speeds and the Debye temperature. The hydrostatic bulk modulus is a single crystal's, in the limit of zero pressure. The minimum conductivity is Cahill's estimate of what vibrations alone would carry in the same solid fully disordered, at high temperature, and isn't the crystal's.", "An elastically stable crystal can still have unstable vibrations.", "The values leave out spin–orbit coupling.", "The remaining notes are on the crystal's structure and ground state.", "r²SCAN puts Cu's and Ag's filled d levels too high, so such a compound's gap is typically 0.6 to 1.1 eV too narrow, and can close."], "caution": "Some of these results are doubtful; see the notes after them.", "values": {"bulk_modulus_GPa": 38.9, "shear_modulus_GPa": 19.2, "young_modulus_GPa": 49.4, "poisson_ratio": 0.29, "elastically_stable": true, "elastic_constants_GPa": {"C11": 113, "C12": 17.9, "C13": 17.8, "C22": 39.9, "C23": 21.9, "C33": 127, "C44": 6.4, "C55": 30.1, "C66": 11.2}, "density_g_per_cm3": 5.06, "hydrostatic_bulk_modulus_GPa": 33.9, "bulk_modulus_bounds_GPa": [33.9, 43.8], "shear_modulus_bounds_GPa": [14.1, 24.3], "universal_anisotropy_index": 3.9, "bulk_over_shear_modulus": 2.03, "young_moduli_along_x_y_z_GPa": [104, 34.1, 114], "linear_compressibilities_along_x_y_z_per_TPa": [5.0, 20.8, 3.59], "longitudinal_sound_speed_km_per_s": 3.57, "transverse_sound_speed_km_per_s": 1.95, "mean_sound_speed_km_per_s": 2.17, "debye_temperature_K": 228, "minimum_lattice_thermal_conductivity_W_per_m_K": 0.52}, "structure": {"cell": {"a": 4.023, "b": 12.771, "c": 10.606}, "sites": [["Na", "4c", 0, 0.2502, 0.25], ["Cu", "4c", 0, 0.5267, 0.25], ["Th", "4a", 0, 0, 0], ["S", "4c", 0, 0.9227, 0.25], ["S", "8f", 0, 0.3646, 0.5771]], "relaxed_in": "r²SCAN", "starting_structure": "a calculated one from the Alexandria database"}, "ground_state": {"method": "r²SCAN", "program": "dft", "energy_above_hull_meV_per_atom": 4, "magnetic_order": "none"}, "notes_on_the_results": {"notes": ["The crystal is so anisotropic that its polycrystal's shear modulus, and what follows from that, is only a rough guide."]}, "run_times": {"this_property": ["r²SCAN relaxation in a fixed cell for the elastic constants, 7 runs (12 atoms, 80 k-points): from 13 s (3 steps) to 24 s (5 steps) on 16 vCPUs (Intel Xeon), summing to 2.0 min."]}}